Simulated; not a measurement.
{"formula": "Ca2Ni3IrSb4", "space_group": "P-4m2", "property": "plasma frequency and Fermi velocity", "method": {"name": "r²SCAN", "program": "The DFT code and BoltzTraP2 26.3.1", "known_error": "In our tests on 28 metals, its plasma frequencies missed the measured ones by 13% in the median and were mostly too high, most of all in the magnets Fe and FeSn, at 1.7 and 2.6 times the measured."}, "notes": ["BoltzTraP2 interpolated the bands from 1672 irreducible k-points. The sums over the Fermi surface are at 300 K, without spin–orbit coupling. The plasma frequency is Drude's, unscreened. All electrons are taken to have one mean free path λ, which isn't calculated. Correlations that make electrons heavier are left out."], "structure": {"cell": {"a": 4.428, "c": 10.242}, "sites": [["Ca", "2g", 0, 0.5, 0.2424], ["Ni", "1a", 0, 0, 0], ["Ni", "2g", 0, 0.5, 0.6232], ["Ir", "1b", 0.5, 0.5, 0], ["Sb", "1c", 0.5, 0.5, 0.5], ["Sb", "1d", 0, 0, 0.5], ["Sb", "2g", 0, 0.5, 0.8651]], "relaxed_in": "r²SCAN", "starting_structure": "a calculated one from the Alexandria database"}, "values": {"plasma_frequency_eV": 3.86, "rms_fermi_velocity_1e5_m_per_s": 4.23, "resistivity_times_mean_free_path_1e-16_ohm_m2": 15.9, "lowest_plasma_frequency_eV": 3.05, "highest_plasma_frequency_eV": 4.21, "resistivity_times_mean_free_path_along_best_axis_1e-16_ohm_m2": 13.1, "resistivity_times_mean_free_path_along_worst_axis_1e-16_ohm_m2": 27.7}, "ground_state": {"method": "r²SCAN", "program": "dft", "energy_above_hull_meV_per_atom": 57, "magnetic_order": "none"}, "notes_on_the_results": {"notes": ["The plasma frequency is 4.21 eV in the ab plane and 3.05 along c, with a root mean square of 3.86. On their own k-mesh, these sums have 0.64 states per eV and atom at the Fermi level.", "The resistivity times λ is 13.1 × 10⁻¹⁶ Ω m² in the ab plane and 27.7 along c, with a harmonic mean of 15.9."]}, "run_times": {"this_property": ["r²SCAN single point with band energies (10 atoms, 256 k-points, bands at 50 k-points): 28 s on 4 vCPUs (AMD EPYC).", "r²SCAN single point with band energies, 9 runs (10 atoms, 256 k-points): from 19 s (bands at 115 k-points) to 64 s (bands at 836 k-points) on 16 vCPUs, summing to 5.7 min.", "BoltzTraP2, band interpolation and Boltzmann transport, 5 runs (10 atoms, 7 bands): from 5 s (50 irreducible k-points) to 21 s (1,672 irreducible k-points) on 4 vCPUs (AMD EPYC), summing to 48 s.", "Together these used 97 vCPU-minutes."]}}